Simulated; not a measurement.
{"formula": "Ga6Al7", "space_group": "C2/m", "property": "Bader charges", "method": {"name": "r²SCAN, with Bader's analysis of the density", "program": "our DFT code", "known_error": "In our tests on over 100 crystals, our DFT code's and VASP's mean charges of an element differed by 0.01 e in the median, and by about 0.3 e at most, in perchlorates, where our DFT code's match a calculation with all the electrons."}, "notes": ["Sites are numbered by element in the order of the structure's list, and are given only where an element's atoms differ by 0.05 e or more.", "A Bader charge is not an oxidation state: in a salt it's usually smaller, and in an alloy it also counts how the atoms share the space.", "Our own script averages the atoms' charges, and gives any maximum of the density on a bond between two like atoms of a non-metal or metalloid to those atoms.", "Electrons between the atoms, as in an electride, count as an atom's unless the density has a maximum there."], "structure": {"cell": {"a": 9.503, "b": 5.391, "c": 9.656, "beta": 112.63}, "sites": [["Ga", "4i", 0.1432, 0, 0.4968], ["Ga", "4i", 0.3639, 0, 0.0253], ["Ga", "4i", 0.4393, 0, 0.3469], ["Al", "2a", 0, 0, 0], ["Al", "4i", 0.108, 0, 0.7735], ["Al", "8j", 0.156, 0.2512, 0.2584]], "relaxed_in": "r²SCAN", "starting_structure": "a calculated one from the Alexandria database"}, "values": {"mean_charges_e": {"Ga": -0.38, "Al": 0.33}, "charges_of_unlike_sites_e": {"Ga1": -0.56, "Ga2": -0.21, "Ga3": -0.38, "Al1": -0.15, "Al2": 0.43, "Al3": 0.4}, "mean_basin_volumes_Å3": {"Ga": 20.4, "Al": 15.2}}, "ground_state": {"method": "r²SCAN", "program": "our DFT code", "energy_above_hull_meV_per_atom": 143, "magnetic_order": "none"}, "run_times": {"this_property": ["Our DFT code, r²SCAN single point with Bader charges (13 atoms, 405 k-points): 12 s on 16 vCPUs (AMD EPYC)."]}}